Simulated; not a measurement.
{"material": "amorphous Zr₆₁Y₃₉", "nominal_atomic_percent": {"Y": 39.0, "Zr": 61.0}, "how_its_cells_were_made": "The learned potential PET-MAD-S 1.6 cooled 6 melts of about 100 atoms (starting temperature 1800 to 2000 K) at 14 to 44 K/ps, with its pressure corrected to DFT's, to 45% of their starting temperature, and then to 300 K in a few ps. VASP, in r²SCAN at one k-point, without spin, then relaxed each glass's atoms and volume at 0 K. So fast a quench leaves more disorder than a real glass has, and the composition may really crystallise or unmix.", "cells": 6, "density": {"method": "The volume that VASP's r²SCAN gave after the learned potential's quench.", "known_error": "Against 31 measured amorphous metals it was 3% high on average, and its root-mean-square error in a change was 9%.", "g_per_cm3": 5.57}, "resistivity": {"method": "Calculated by the Kubo–Greenwood formula, in r²SCAN without spin, by our plane-wave PAW DFT code, at 500 eV on a shifted 3×3×3 mesh. The formula's delta function is broadened to a half-width of 0.1 eV at 1/e of its height. The cells' conductivities are averaged over the axes and then over the cells. The structure is VASP's relaxed one, with no thermal motion, so the temperature enters only by the Fermi function. Spin–orbit coupling, localisation beyond the cell, and a real sample's impurities, voids and surfaces are left out.", "known_error": "It narrowly missed our bar on 93 measured amorphous metals with under 40% of Mn, Fe and Co. It was about 10% low on average, and the root-mean-square error of the logarithm was 26% (32% among films), against 53% for one constant. By a split made afterwards, the 71 that are based on transition metals give 21% against 28%, with 83% of clearly different pairs in the right order, where our bar is 85%. All ten that measure over 300 µΩ cm came out at 0.4 to 0.7 of that. Only one of the 93 held nitrogen, and none was a boride or phosphide of an early transition metal.", "numerical_tests": "In tests on other cells, a 4×4×4 mesh moved seven resistivities by −2 to +7%. In PBEsol, 200 atoms moved three glasses' by about 1%, and raised a better conductor's by 19%. Our own sum on VASP's matrix elements agreed within 3% in three cells, in r²SCAN and PBEsol.", "cautions": ["Some of these results are doubtful; see the notes after them."], "at_300_k_microohm_cm": 193.0, "its_standard_error_over_the_cells": 3.0, "by_cell_microohm_cm": {"1": 193.0, "2": 186.0, "3": 188.0, "4": 191.0, "5": 204.0, "6": 195.0}, "at_other_broadenings_microohm_cm": {"0.05 eV": 194.0, "0.2 eV": 186.0, "0.4 eV": 175.0}, "notes_on_the_results": {"cautions": ["In cells 2, 4, 5 and 6, Bragg reflections are stronger than in most of our glasses, and such partial order can lower the resistivity.", "In cells 1 and 6, the program found no broadening at which the conductivity is level at 300 K.", "Among the checked alloys that were calculated at 100 to 200 µΩ cm, one constant did as well as this method (22%), so a small difference from another such alloy may not be real."]}}, "thermal_conductivity": {"method": "The electrons' part is from the same Kubo–Greenwood sums, in r²SCAN without spin, by our plane-wave PAW DFT code. The vibrations' part is by the harmonic theory of Allen and Feldman, in r²SCAN without spin, by our plane-wave PAW DFT code. That relaxed the atoms of cells 1 and 2 again, and found the force constants by perturbation theory, at 500 eV and Γ with the levels smeared by 0.2 eV. They were interpolated to 4×4×4 wavevectors, and the theory's delta function was given a standard deviation of 0.39 to 0.4 meV. The structure is frozen at every temperature. Anharmonicity and the long free paths of sound waves are left out.", "known_error": "It failed our check on 17 totals from laboratories, with a root-mean-square error of the logarithm of 44%, against 42% for a guess from one resistivity for all. Without one paper's three Fe–Sn films, whose values are indirect, those are 27 and 39%. By a split made afterwards, the seven non-magnetic ones, all bulk glasses of Zr or Pd, give 9 and 15%, but are too few to judge by. The electrons' part has the resistivity's error. In five non-magnetic glasses the vibrations' part was 0.4 to 0.8 of what the measured total leaves after the Wiedemann–Franz law. Only room temperature was compared.", "cautions": ["Some of these results are doubtful; see the notes after them."], "total_at_300_k_w_per_m_k": 4.36, "electrons_part_at_300_k_w_per_m_k": 3.84, "their_lorenz_number_v2_per_k2": 2.46e-08, "vibrations_part_at_300_k_w_per_m_k": 0.52, "total_by_temperature_w_per_m_k": {"100 K": 1.71, "150 K": 2.39, "200 K": 3.05, "250 K": 3.7, "300 K": 4.36, "400 K": 5.67, "500 K": 7.0, "600 K": 8.35}, "notes_on_the_results": {"cautions": ["In cell 1, some interpolated modes away from Γ are imaginary, and are left out."]}}, "thermopower": {"method": "The same Kubo–Greenwood sums, in r²SCAN without spin, by our plane-wave PAW DFT code.", "known_error": "It isn't converged in the mesh or the broadening, and halving or doubling that flipped its sign in about a third of 270 alloys. In three papers' nine glasses, eight of them based on Ca or Ga, its sign was right, and its root-mean-square error was 4 µV/K, against 6 for guessing zero. It didn't follow their changes with composition.", "at_300_k_microvolt_per_k": 0.6, "its_standard_error_over_the_cells": 0.7, "at_other_broadenings_microvolt_per_k": {"0.05 eV": 0.0, "0.2 eV": 0.2}}, "density_of_states": {"method": "Our sums over the same levels, in r²SCAN without spin, by our plane-wave PAW DFT code, each broadened by exp(−x²/s²) with s = 0.15 eV, and counting both spins.", "known_error": "It wasn't checked against measurements. A measured Sommerfeld coefficient is larger than the bare one, by the electrons' coupling to vibrations and spins.", "at_the_fermi_level_per_ev_and_atom": 1.2, "bare_sommerfeld_coefficient_mj_per_k2_and_mole_of_atoms": 2.8, "by_depth_below_the_fermi_level_per_ev_and_atom": {"0.5 eV": 1.4, "1 eV": 1.35, "1.5 eV": 1.07, "2 eV": 1.15, "2.5 eV": 0.78, "3 eV": 0.32, "3.5 eV": 0.18, "4 eV": 0.12, "4.5 eV": 0.11, "5 eV": 0.07, "5.5 eV": 0.0, "6 eV": 0.0, "6.5 eV": 0.0, "7 eV": 0.0, "7.5 eV": 0.0, "8 eV": 0.0}}, "thermodynamics": {"method": "Our harmonic sums over the modes of cells 1 and 2, in r²SCAN without spin, by our plane-wave PAW DFT code, at constant volume and with no part for electrons or spins.", "known_error": "They weren't checked against measurements. They leave out anharmonicity, expansion, the glass transition and the configurational entropy.", "heat_capacity_j_per_g_k": {"100 K": 0.215, "150 K": 0.246, "200 K": 0.258, "250 K": 0.264, "300 K": 0.268, "400 K": 0.271, "500 K": 0.273, "600 K": 0.274}, "vibrational_entropy_at_300_k_j_per_k_and_mole_of_atoms": 42.4, "zero_point_energy_mev_per_atom": 21.8}, "notes_on_the_results": {"remarks": ["1 of the 6 melts showed Bragg peaks at first, and ended amorphous only when cooled again, faster."]}, "run_times": ["r²SCAN ground state and Kubo–Greenwood sums in our DFT code, 6 runs (98 to 102 atoms): 444 to 631 s each on 16 vCPUs (AMD EPYC).", "r²SCAN relaxation, perturbation theory and Allen–Feldman sums in our DFT code, 2 runs (98 to 102 atoms): 3,836 to 4,845 s each on 16 vCPUs (AMD EPYC)."]}